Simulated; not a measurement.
{"formula": "PbV6O11", "space_group": "C2/m", "property": "electric field gradients and quadrupole couplings", "method": {"name": "r²SCAN+U (U = 1 eV on V)", "program": "dft", "known_error": "In our tests on 74 crystals, none a known magnet or with a U, 83 quadrupole couplings lay typically 10% from the measured ones, but small ones can be far off, and in four salts with nearly degenerate d orbitals Fe's Mössbauer splittings were mostly 1.6 to 3 times too large."}, "notes": ["The gradients are for atoms at rest. Vzz is the tensor's principal value of largest size. A coupling is the size of eQVzz/h, for the isotope's tabulated quadrupole moment Q (Stone, IAEA, INDC(NDS)-0833, 2021). A site's number counts its element's sites in the structure's order.", "Spin–orbit coupling is left out, which can move the gradients at and beside Pb. In our tests it moved some heavy elements' by next to nothing, and Bi's in Bi₂Se₃ by over half.", "We haven't compared a gradient at Pb with measurement, so the known error doesn't cover it.", "The gradients are those of the magnetic state, whose order, uneven filling of the orbitals or slight distortion can give a site a gradient or an asymmetry that the structure's symmetry forbids. Where it makes a site's atoms differ, the largest is given. An NQR line leaves out the hyperfine field of that order, which would split it.", "The remaining notes are on the crystal's structure and ground state.", "r²SCAN+U can choose the wrong magnetic order, or give one to a crystal that really has none.", "With a U, an order of the d orbitals can distort a crystal far more than it really does."], "caution": "Some of these results are doubtful; see the notes after them.", "structure": {"cell": {"a": 10.124, "b": 5.8, "c": 13.184, "beta": 90.24}, "sites": [["Pb", "4i", 0.1833, 0, 0.2494], ["V", "2a", 0, 0, 0], ["V", "2c", 0, 0, 0.5], ["V", "4e", 0.25, 0.25, 0], ["V", "4f", 0.25, 0.25, 0.5], ["V", "4i", 0.1636, 0, 0.7498], ["V", "4i", 0.4954, 0, 0.8531], ["V", "4i", 0.4968, 0, 0.6468], ["O", "4i", 0.1614, 0, 0.5852], ["O", "4i", 0.1712, 0, 0.915], ["O", "4i", 0.3241, 0, 0.4204], ["O", "4i", 0.3261, 0, 0.078], ["O", "4i", 0.3461, 0, 0.7484], ["O", "8j", 0.0752, 0.2837, 0.7509], ["O", "8j", 0.0847, 0.2375, 0.4215], ["O", "8j", 0.0894, 0.242, 0.0796]], "relaxed_in": "r²SCAN+U (U = 1 eV on V)", "starting_structure": "a calculated one from the Materials Project"}, "values": {"sites": {"Pb": {"Vzz_1e21_V_per_m2": -2.55, "asymmetry": 0.7}, "V1": {"Vzz_1e21_V_per_m2": -4.86, "asymmetry": 0.53, "Vzz_axis": "at 75° to its shortest bond (to O)", "isotope": "51V", "quadrupole_coupling_size_MHz": 6.11, "highest_NQR_line_MHz": 1.27}, "V2": {"Vzz_1e21_V_per_m2": -8.17, "asymmetry": 0.51, "Vzz_axis": "at 51° to its shortest bond (to O)", "isotope": "51V", "quadrupole_coupling_size_MHz": 10.3, "highest_NQR_line_MHz": 2.14}, "V3": {"Vzz_1e21_V_per_m2": -8.24, "asymmetry": 0.33, "Vzz_axis": "at 45° to its shortest bond (to O)", "isotope": "51V", "quadrupole_coupling_size_MHz": 10.4, "highest_NQR_line_MHz": 2.2}, "V4": {"Vzz_1e21_V_per_m2": -3.83, "asymmetry": 0.97, "isotope": "51V", "quadrupole_coupling_size_MHz": 4.81, "highest_NQR_line_MHz": 0.926}, "V5": {"Vzz_1e21_V_per_m2": -2.49, "asymmetry": 0.37, "Vzz_axis": "along c", "isotope": "51V", "quadrupole_coupling_size_MHz": 3.13, "highest_NQR_line_MHz": 0.662}, "V6": {"Vzz_1e21_V_per_m2": -7.13, "asymmetry": 0.34, "Vzz_axis": "towards a neighbouring O", "isotope": "51V", "quadrupole_coupling_size_MHz": 8.96, "highest_NQR_line_MHz": 1.9}, "V7": {"Vzz_1e21_V_per_m2": -7.17, "asymmetry": 0.6, "Vzz_axis": "towards a neighbouring O", "isotope": "51V", "quadrupole_coupling_size_MHz": 9.01, "highest_NQR_line_MHz": 1.86}, "O1": {"Vzz_1e21_V_per_m2": -1.26, "asymmetry": 0.07, "isotope": "17O", "quadrupole_coupling_size_MHz": 0.78, "highest_NQR_line_MHz": 0.234}, "O2": {"Vzz_1e21_V_per_m2": -0.77, "asymmetry": 0.84, "isotope": "17O", "quadrupole_coupling_size_MHz": 0.475, "highest_NQR_line_MHz": 0.129}, "O3": {"Vzz_1e21_V_per_m2": 1.09, "asymmetry": 0.53, "isotope": "17O", "quadrupole_coupling_size_MHz": 0.674, "highest_NQR_line_MHz": 0.193}, "O4": {"Vzz_1e21_V_per_m2": 1.4, "asymmetry": 0.68, "isotope": "17O", "quadrupole_coupling_size_MHz": 0.864, "highest_NQR_line_MHz": 0.241}, "O5": {"Vzz_1e21_V_per_m2": -3.39, "asymmetry": 0.4, "isotope": "17O", "quadrupole_coupling_size_MHz": 2.1, "highest_NQR_line_MHz": 0.612}, "O6": {"Vzz_1e21_V_per_m2": -2.87, "asymmetry": 0.95, "isotope": "17O", "quadrupole_coupling_size_MHz": 1.78, "highest_NQR_line_MHz": 0.473}, "O7": {"Vzz_1e21_V_per_m2": 1.44, "asymmetry": 0.65, "isotope": "17O", "quadrupole_coupling_size_MHz": 0.891, "highest_NQR_line_MHz": 0.25}, "O8": {"Vzz_1e21_V_per_m2": 1.41, "asymmetry": 0.99, "isotope": "17O", "quadrupole_coupling_size_MHz": 0.875, "highest_NQR_line_MHz": 0.232}}}, "ground_state": {"method": "r²SCAN+U", "program": "dft", "energy_above_hull_meV_per_atom": 10, "magnetic_order": "ferromagnetic"}, "notes_on_the_results": {"notes": ["By Löwdin's projections, V2's d orbitals hold 3.16 electrons, and dxy + dx²−y² − (dxz + dyz)/2 − dz² is −0.45, with z along the axis of Vzz; V3's d orbitals hold 3.20 electrons, and dxy + dx²−y² − (dxz + dyz)/2 − dz² is −0.44, with z along the axis of Vzz; V7's d orbitals hold 3.24 electrons, and dxy + dx²−y² − (dxz + dyz)/2 − dz² is −0.53, with z along the axis of Vzz. These counts move charge from anions to cations, so they compare only between sites with like neighbours, and to about 0.03 electron. A positive imbalance makes Vzz more positive, but uneven p orbitals, which aren't counted, often outweigh it.", "At Pb, O1, O2, O3, O4, O5, O6, O7 and O8, a coarser mesh of k-points may change the gradient by up to a quarter, or by 0.04 × 10²¹ V/m² where it is small.", "Where the asymmetry is near 1, Vzz's sign and axis say little.", "The remaining notes are on the crystal's structure and ground state.", "The crystal's relaxation began in space group P6_3/mmc with 36 atoms in the primitive cell, and didn't keep that symmetry.", "The electrons with a U may settle in several states, and this is the lowest that a search found in this cell.", "The crystal comes out as a metal with its U, which suits insulators: a U favours moments, and an order of charges or orbitals that would open a gap can be missed."]}, "run_times": {"this_property": ["r²SCAN+U single point with electric field gradients, 2 runs (36 atoms, spin-polarised): 1.7 min (128 k-points) and 2.8 min (288 k-points) on 16 vCPUs (AMD EPYC).", "r²SCAN+U single point (36 atoms, 243 k-points, spin-polarised): 4.1 min on 16 vCPUs (AMD EPYC).", "Together these used 2.3 vCPU-hours."]}}